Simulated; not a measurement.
{"formula": "ZrAgIn", "space_group": "P-6m2", "property": "Bader charges", "method": {"name": "r²SCAN, with Bader's analysis of the density", "program": "our DFT code", "known_error": "In our tests on over 100 crystals, our DFT code's and VASP's mean charges of an element differed by 0.01 e in the median, and by about 0.3 e at most, in perchlorates, where our DFT code's match a calculation with all the electrons."}, "notes": ["Sites are numbered by element in the order of the structure's list, and are given only where an element's atoms differ by 0.05 e or more.", "A Bader charge is not an oxidation state: in a salt it's usually smaller, and in an alloy it also counts how the atoms share the space.", "Our own script averages the atoms' charges, and gives any maximum of the density on a bond between two like atoms of a non-metal or metalloid to those atoms.", "Electrons between the atoms, as in an electride, count as an atom's unless the density has a maximum there."], "structure": {"cell": {"a": 4.734, "c": 9.566}, "sites": [["Zr", "1a", 0, 0, 0], ["Zr", "2g", 0, 0, 0.3322], ["Ag", "1d", "1/3", "2/3", 0.5], ["Ag", "2i", "2/3", "1/3", 0.1927], ["In", "1f", "2/3", "1/3", 0.5], ["In", "2h", "1/3", "2/3", 0.1584]], "relaxed_in": "r²SCAN", "starting_structure": "a calculated one, made by putting other elements into a structure from the Materials Project or the Crystallography Open Database and relaxing it with the learned potential PET-OMat"}, "values": {"mean_charges_e": {"Zr": 1.24, "Ag": -0.81, "In": -0.44}, "charges_of_unlike_sites_e": {"Ag1": -0.76, "Ag2": -0.83, "In1": -0.37, "In2": -0.47}, "mean_basin_volumes_Å3": {"Zr": 17.3, "Ag": 22.0, "In": 22.6}}, "ground_state": {"method": "r²SCAN", "program": "our DFT code", "energy_above_hull_meV_per_atom": 42, "magnetic_order": "none"}, "run_times": {"this_property": ["Our DFT code, r²SCAN single point with Bader charges (9 atoms, 726 k-points): 30 s on 4 vCPUs (AMD EPYC)."]}}